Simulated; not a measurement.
{"formula": "C13H10ClNO3S", "space_group": "P-1", "property": "Bader charges", "method": {"name": "r²SCAN+rVV10, with Bader's analysis of the density", "program": "our DFT code", "known_error": "In our tests on over 100 crystals, our DFT code's and VASP's mean charges of an element differed by 0.01 e in the median, and by about 0.3 e at most, in perchlorates, where our DFT code's match a calculation with all the electrons."}, "notes": ["Sites are numbered by element in the order of the structure's list, and are given only where an element's atoms differ by 0.05 e or more.", "A Bader charge is not an oxidation state: in a salt it's usually smaller, and in an alloy it also counts how the atoms share the space.", "Our own script averages the atoms' charges, and gives any maximum of the density on a bond between two like atoms of a non-metal or metalloid to those atoms.", "The remaining notes are on the crystal's structure and ground state.", "In a crystal of molecules, the gap in r²SCAN+rVV10 was typically 35 to 45% narrower than by G₀W₀ in our tests."], "values": {"mean_charges_e": {"C": 0.1, "H": 0.13, "O": -1.32, "N": -1.43, "S": 3.14, "Cl": -0.24}, "charges_of_unlike_sites_e": {"C1": -0.01, "C2": 0.03, "C3": 0.02, "C4": 0.02, "C5": -0.02, "C6": -0.02, "C7": -0.01, "C8": -0.01, "C9": 1.48, "C10": 0.0, "C11": -0.02, "C12": -0.02, "C13": -0.2, "H1": 0.09, "H2": 0.07, "H3": 0.08, "H4": 0.5, "H5": 0.08, "H6": 0.09, "H7": 0.09, "H8": 0.08, "H9": 0.11, "H10": 0.07, "O1": -1.38, "O2": -1.38, "O3": -1.21}, "mean_basin_volumes_Å3": {"C": 10.2, "H": 5.6, "O": 17.2, "N": 13.6, "S": 5.7, "Cl": 30.2}}, "structure": {"cell": {"a": 5.275, "b": 10.429, "c": 10.81, "alpha": 86.86, "beta": 83.05, "gamma": 80.89}, "sites": [["C", "2i", 0.0122, 0.3959, 0.2607], ["C", "2i", 0.0623, 0.7406, 0.5571], ["C", "2i", 0.1204, 0.6969, 0.6757], ["C", "2i", 0.1281, 0.3057, 0.4983], ["C", "2i", 0.2018, 0.4451, 0.3154], ["C", "2i", 0.235, 0.0444, 0.1558], ["C", "2i", 0.2585, 0.3982, 0.4341], ["C", "2i", 0.2556, 0.9263, 0.0993], ["C", "2i", 0.3517, 0.5454, 0.256], ["C", "2i", 0.3494, 0.1501, 0.807], ["C", "2i", 0.3731, 0.0319, 0.7502], ["C", "2i", 0.4189, 0.0647, 0.2318], ["C", "2i", 0.463, 0.8301, 0.1192], ["H", "2i", 0.0386, 0.5718, 0.8312], ["H", "2i", 0.0753, 0.1208, 0.1411], ["H", "2i", 0.1147, 0.9081, 0.04], ["H", "2i", 0.1508, 0.5688, 0.0958], ["H", "2i", 0.1744, 0.2706, 0.5901], ["H", "2i", 0.2683, 0.7337, 0.7183], ["H", "2i", 0.19, 0.227, 0.7943], ["H", "2i", 0.2303, 0.0157, 0.6909], ["H", "2i", 0.4049, 0.4348, 0.4776], ["H", "2i", 0.399, 0.1566, 0.2769], ["O", "2i", 0.2494, 0.3828, 0.9565], ["O", "2i", 0.3654, 0.7008, 0.9342], ["O", "2i", 0.4811, 0.4148, 0.6948], ["N", "2i", 0.2953, 0.5944, 0.1387], ["S", "2i", 0.4872, 0.6811, 0.0472], ["Cl", "2i", 0.23, 0.8543, 0.4756]], "relaxed_in": "r²SCAN+rVV10", "starting_structure": "a measured one from the Crystallography Open Database"}, "ground_state": {"method": "r²SCAN+rVV10", "program": "our DFT code", "energy_above_hull_meV_per_atom": 277, "magnetic_order": "none"}, "notes_on_the_results": {"notes": ["The remaining notes are on the crystal's structure and ground state.", "Its volume ends 7% smaller than in the measured structure from which it began. The calculation leaves out thermal and zero-point expansion."]}, "run_times": {"this_property": ["Our DFT code, r²SCAN+rVV10 single point with Bader charges (58 atoms, 72 k-points): 41 s on 16 vCPUs (Intel Xeon)."]}}